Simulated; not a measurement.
{"formula": "Tl5FeCl8", "space_group": "F-43m", "property": "magnetic ground state among collinear orders", "method": {"name": "r²SCAN+U+rVV10 (U = 2.5 eV on Fe)", "program": "dft", "known_error": "On oxides and halides with a U in our tests, it told rightly whether a magnet has a net moment or is an antiferromagnet in 158 of 184, missed measured ordered moments by 0.3 μB on average, and gave an order to 10 of 11 that really have none. Its competing phases and elements may have used any of our builds. Put on one zero, their energies agreed within 0.13 meV per atom in nine of ten, but about one magnetic run in fifty ended in another state."}, "notes": ["The moments are spins alone, and a site's is that within a sphere whose radius is about 0.4 of its atom's shortest bond.", "A label such as Cl1 counts that element's sites, in the structure's order.", "The values with spin–orbit coupling rest on a further run, with no atom moved and the spins started along c. All the others leave it out.", "In our tests on five chlorides and bromides, the gap in r²SCAN with a U was up to 1.5 eV too narrow."], "caution": "Some of these results are doubtful; see the notes after them.", "structure": {"cell": {"a": 12.46}, "sites": [["Tl", "4a", 0, 0, 0], ["Tl", "16e", 0.6225, 0.6225, 0.6225], ["Fe", "4c", 0.25, 0.25, 0.25], ["Cl", "16e", 0.3523, 0.3523, 0.3523], ["Cl", "16e", 0.8595, 0.8595, 0.8595]], "relaxed_in": "r²SCAN+U+rVV10 (U = 2.5 eV on Fe)", "starting_structure": "a calculated one from the Alexandria database"}, "values": {"magnetic_order": "antiferromagnetic", "kind_of_order_is_decided_in_this_method": true, "net_moment_μB_per_formula_unit": 0.0, "site_moments_μB": {"Fe": [3.88, -3.88], "Cl1": [0.14, -0.14]}, "with_spin_orbit": {"sizes_of_spin_moments_μB": {"Fe": 3.88}}, "without_it_on_the_same_k_points": {"sizes_of_spin_moments_μB": {"Fe": 3.88}}, "list_of_orders": [{"order": "the ground state's order (spins opposed in 2/3 of the Fe–Fe pairs at 8.81 Å)", "energy_meV_per_magnetic_atom": -1.6}, {"order": "spins opposed in half of the Fe–Fe pairs at 8.81 Å", "energy_meV_per_magnetic_atom": -1.2}, {"order": "parallel spins", "energy_meV_per_magnetic_atom": 0}, {"order": "no moments", "energy_meV_per_magnetic_atom": 3962}]}, "ground_state": {"method": "r²SCAN+U+rVV10", "program": "dft", "energy_above_hull_meV_per_atom": 87}, "notes_on_the_results": {"notes": ["By their coarse meshes of k-points, the list's energies can be several meV off.", "Spins are opposed in 2/3 of the Fe–Fe pairs at 8.81 Å and in none at 12.46 Å. The spins form alternating (100) layers, 6.2 Å apart. With its spins parallel, the net moment is 5.00 μB per formula unit, which counts the spin outside the spheres too. The spins lie 8.8 Å or more apart and hardly couple, so they would be paramagnetic at all but the lowest temperatures.", "This is the lowest state found from four collinear starts. The list's distances and energies, per Fe, are from rougher runs with fewer k-points, on the structure relaxed from parallel spins. With the full k-points, and relaxed only where that promised a gain, this state lies 1.6 meV per Fe below parallel spins. Relaxing this order promised next to no gain, so its structure is the one to which the parallel start relaxed. In the list, the state at +3962 is a metal."]}}